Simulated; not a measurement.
{"fragment": "Br", "formula": "Br", "covered_by": "Si*, 24 in the cell, or 15.7 a nm²", "face": "TaSi₂(10-12)", "about": "Part of a network of reactions for the thermal atomic layer deposition of TaSi2 on itself. The slab was cut from the crystal at rev-vdW-DF2's lattice (a = 4.800, c = 6.586 Å), and is 7.6 Å thick, with its lowest 52% of atoms held and Si outermost. In rev-vdW-DF2 it had the lowest surface energy of 24 endings of 6 low-index faces that aren't polar, each in its smallest cell, at chemical potentials midway between those of the film's equilibria with its two neighbouring solids. In rev-vdW-DF2's tests of this slab with Cl, CO and an adatom, a finer k-mesh than the energies' moved an energy of adsorption by up to 0.009 eV (0.6%), a wider cell (where the site was the same) by 0.01 eV (0.7%), and more held layers by 0.06 eV (3.8%), where the percentages are of those energies' mean size.", "method": "Plane-wave PAW DFT in our DFT code. rev-vdW-DF2 made the structures and vibrations, from starts that learned potentials proposed, and r²SCAN+rVV10, optB88-vdW and RPBE are single points on those structures. optB88-vdW is close kin to rev-vdW-DF2, so their agreement shows little. RPBE has no dispersion, so it binds large fragments too weakly, to the slab and to each other. A star marks what is adsorbed. Energies are electronic, with no zero-point energy unless they say so. PET-MAD ran with D3 dispersion. The slab is Ta27Si60, with its lowest 45 atoms held, in a cell of 1.53 nm² by 25 Å, with a dipole correction. Its k-mesh is 2×2 shifted for structures and 3×3 shifted for energies, which are extrapolated from a Gaussian smearing of 0.2 eV. Each energy had a search for lower electronic states. rev-vdW-DF2's also tested for a magnet, and the other methods have spin only where it found one. In a bond or a structure the slab's atoms are marked (s) and the layer's (l), and z is from the slab's highest atom under the layer alone. Atoms count as bonded within 1.22 times the sum of their covalent radii plus 0.1 Å, and hollows of different stacking aren't told apart. Wavenumbers are with the slab held still, so by the reduced mass the stretch of a bond to one of its atoms is too low, by up to about half where that atom is much the lighter. The layer is held still too, so the stretch of a heavy atom's bond to one of its light atoms can be several times too low. The layer serves as the surface. Its atoms stay near their places in the lowest arrangement found in which all touch the slab, and none of the slab's moves by over about 1.8 Å. Each energy is taken against that layer alone. Whatever the equation names is added to the whole layer. Whether such a layer would form, or last at a process's temperature, isn't tested here.", "the_layer_alone_in_rev-vdW-DF2": {"copies_by_their_bonds": {"Si to 1 Si": 7, "Si to 1 Si and 1 Ta": 4, "Si to 2 Si and 1 Ta": 4, "Si to 3 Si and 1 Ta": 3, "no bond to the slab": 2, "Si to 1 Si and 2 Ta": 2, "Si to 3 Si and 2 Ta": 1, "Si to 2 Si and 2 Ta": 1}, "contacts_of_bonding_length_between_copies": {"Si–Si": 36}, "it_rebuilds_the_face": "It moves atoms of the slab by up to about 1.6 Å."}, "known_errors": ["Against 9 binding energies of H, O and small molecules on Ru, Rh and Ir, derived from measurements, the mean absolute error was 0.33 eV (29% of the mean size) in rev-vdW-DF2, 0.49 (43%) in r²SCAN+rVV10, 0.33 (29%) in optB88-vdW and 0.29 (25%) in RPBE. In rev-vdW-DF2, all of them were too strong. RPBE's error is mostly that of NH₃ and two alkanes, which it binds too weakly or not at all. In rev-vdW-DF2, 7 differences between them of over 0.2 eV (0.61 on average) were 25% off, and 100% had the right sign. So rev-vdW-DF2 missed our pass mark (0.2 eV and 25%, with differences under 50% off and 85% right in sign). Trends between faces are barely tested. No measured case had a halogen, a precursor or a large ligand, or was on Mo or a compound.", "That check is of clean faces. Among spectators only two values were checked, water's binding among O on Ru and CO's barrier to burning among O on Rh (with 0.44 of a layer, against the measured 0.5), and the mean absolute error was 0.18 eV (20% of the mean size) in rev-vdW-DF2, 0.33 (37%) in r²SCAN+rVV10, 0.18 (21%) in optB88-vdW and 0.27 (30%) in RPBE. These are too few for a pass.", "A lower arrangement may exist. A fragment that is no step's reactant has seldom had such a start.", "Of 161 random states and tops on covered faces, a search twice as long from another seed found one lower by over 0.1 eV for 29 (18%), by 1.12 eV at most, and only a higher one for 25. It found one for 1 of the 2 that had none.", "In 14 random cases with no spin in the narrower cells, VASP's r²SCAN+rVV10 gave the saddles' heights over their two ends within 0.008 eV of this program's on average (1.0% of their mean size), and 0.04 eV at worst."], "search": "The learned potential PET-MAD relaxed 32 starts. Another learned potential relaxed the lowest again, with more starts. DFT relaxed 5 of the proposed structures.", "reaction": "Br(g) → Br*", "its_energy_eV": {"covered": {"rev-vdW-DF2": -3.23, "r²SCAN+rVV10": -3.41, "optB88-vdW": -3.24, "RPBE": -2.88, "range": "0.53 eV, 17% of their mean size (0.18 eV without RPBE)", "signs": "agree"}, "clean": {"rev-vdW-DF2": -3.16, "r²SCAN+rVV10": -3.28, "optB88-vdW": -3.12, "RPBE": -2.62}}, "rise_from_the_clean_face_eV": {"rev-vdW-DF2": -0.07, "r²SCAN+rVV10": -0.14, "optB88-vdW": -0.12, "RPBE": -0.26, "range": "0.19 eV, 129% of their mean size (0.07 eV without RPBE)", "signs": "agree"}, "in_rev-vdW-DF2": {"bonded": "Br to 1 Si", "bonded_on_the_clean_face": "Br to 1 Si and 1 Ta", "bonds_to_the_slab_Å": {"Br1–Si(l)": [2.27]}, "bader_charge_e": -0.64, "work_function_eV": {"the_layer_alone": 4.69, "with_it": 4.78}, "structure_Å": "Br1 0.00 0.00 4.13; Si(l) -0.78 1.15 2.33"}, "doubts": ["Some of these results are doubtful; see the notes after them."], "notes_on_the_results": {"doubts": ["Br* moves an atom of the slab or the layer by 0.78 Å, so it doesn't simply lie on the face as that was cut.", "The layer itself may not last. In rev-vdW-DF2 a structure of it in which a copy rose out of contact with the slab lay 0.34 eV lower, and was set aside."]}, "run_times": ["a search for a fragment's layers with the learned potential PET-MAD (120 atoms): 3,167 s on 16 vCPUs (AMD EPYC).", "anneals by molecular dynamics, and relaxations with a learned potential, and not DFT (111 atoms): 125 s on one shared H100.", "relaxations with a learned potential, and not DFT, 2 runs (111 to 112 atoms): 2 to 14 s each on one shared H100.", "rev-vdW-DF2 relaxation of a slab in our DFT code, 10 runs (111 to 112 atoms): 98 to 261 s each on 16 vCPUs (AMD EPYC, Intel Xeon).", "rev-vdW-DF2 single point on a slab in our DFT code, with a search for lower electronic states, 4 runs (111 to 112 atoms): 102 to 619 s each on 16 vCPUs (AMD EPYC, Intel Xeon).", "a search for a fragment's poses with the learned potential PET-MAD (112 atoms): 165 s on 16 vCPUs (Intel Xeon).", "r²SCAN+rVV10 single point on a slab in our DFT code, with a search for lower electronic states, 2 runs (111 to 112 atoms): 198 to 263 s each on 16 vCPUs (AMD EPYC, Intel Xeon).", "optB88-vdW single point on a slab in our DFT code, with a search for lower electronic states, 2 runs (111 to 112 atoms): 70 to 78 s each on 16 vCPUs (AMD EPYC).", "RPBE single point on a slab in our DFT code, with a search for lower electronic states, 2 runs (111 to 112 atoms): 49 to 93 s each on 16 vCPUs (AMD EPYC, Intel Xeon).", "rev-vdW-DF2 force constants of an adsorbate by finite differences in our DFT code (112 atoms): 103 s on 16 vCPUs (AMD EPYC)."]}